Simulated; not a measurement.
{"step": "ZrCl4* + AlI3* → AlClI3* + ZrCl3*", "face": "D0₂₃-ZrAl₃(110)", "about": "Part of a network of reactions for the thermal atomic layer deposition of ZrAl3 on itself. The slab was cut from the crystal at rev-vdW-DF2's lattice (a = 4.007, c = 17.296 Å), and is 8.6 Å thick, with its lowest 57% of atoms held and Al outermost. In rev-vdW-DF2 it had the lowest surface energy of 26 endings of 5 low-index faces that aren't polar, each in its smallest cell, at chemical potentials midway between those of the film's equilibria with its two neighbouring solids. In rev-vdW-DF2's tests of this slab with Cl, CO and an adatom, a finer k-mesh than the energies' moved an energy of adsorption by up to 0.03 eV (1.9%), a wider cell (where the site was the same) by 0.01 eV (0.7%), and more held layers by 0.05 eV (3.6%), where the percentages are of those energies' mean size. The film is taken to be this form of the crystal, though it may grow in another, or be amorphous.", "method": "Plane-wave PAW DFT in our DFT code. rev-vdW-DF2 made the structures and vibrations, from starts that learned potentials proposed, and r²SCAN+rVV10, optB88-vdW and RPBE are single points on those structures. optB88-vdW is close kin to rev-vdW-DF2, so their agreement shows little, and RPBE has no dispersion, so it binds large fragments too weakly. A star marks what is adsorbed. Each fragment is alone in its cell on a clean face, where a film that grows is crowded and rough. Energies are electronic, with no zero-point energy unless they say so. The slab is Al66Zr18, with its lowest 48 atoms held, in a cell of 1.47 nm² by 27.5 Å, with a dipole correction. Its k-mesh is 2×2 shifted for structures and 3×3 shifted for energies, which are extrapolated from a Gaussian smearing of 0.2 eV. Each energy had a search for lower electronic states. rev-vdW-DF2's also tested for a magnet, and the other methods have spin only where it found one. Wavenumbers are with the slab held still, so by the reduced mass the stretch of a bond to one of its atoms is too low, by up to about half where that atom is much the lighter. Reactants and products are each at their lowest found, and apart, from runs that aren't among those timed here. For a metal complex that any cycle doses, a whole silane, H2, O2, O3 and N2O, that is only among the forms in which it lands from the gas. Atoms count as bonded within 1.22 times the sum of their covalent radii plus 0.1 Å, and hollows of different stacking aren't told apart.", "search": "The learned potential PET-MAD began 18 scans and 40 guesses with the bonds half made, and refined the lowest, which it also tried at 24 other places. Another learned potential climbed from 32 copies of the lowest tops. DFT tried 2 of the lowest paths, and a lower one may exist. Moves between sites and conformers are taken to be faster than the step. One calculator jumped between all these structures, which is the likely cause of any warning on its trajectory's energy.", "known_errors": ["Against 15 barriers of small molecules on Ru, Rh, Ir and NiAl, derived from measurements (three are those of functionals that match molecular beams, one of them RPBE), the mean absolute error was 0.41 eV (46% of the mean size) in rev-vdW-DF2, 0.50 (55%) in r²SCAN+rVV10, 0.35 (39%) in optB88-vdW and 0.16 (18%) in RPBE. On average rev-vdW-DF2 put the 7 from the gas 0.56 eV (77%) too low, the 5 splittings on the surface 0.29 eV (31%) too low and the 3 recombinations 0.28 eV (22%) too high. In rev-vdW-DF2, 29 differences between them of over 0.2 eV (0.87 on average) were 58% off, and 86% had the right sign. So rev-vdW-DF2 missed our pass mark (0.2 eV and 25%, with differences under 50% off and 85% right in sign). RPBE met it. Trends between faces are barely tested. No measured case had a halogen, a precursor or a large ligand, or was on Mo or a silicide.", "In all 26 whole reactions that were checked against tabulated enthalpies (of metal halides, carbonyls and RuO₄), all four methods put the way from the gaseous precursor to the film too far uphill, by a mean 1.6 to 1.9 eV a molecule (47% to 57% of the mean size). Their spread doesn't show this error, and how it's shared among the steps is unknown.", "A random 162 steps were searched again on PET-MAD alone, about three times as hard and from another seed. In rev-vdW-DF2 its top was over 0.1 eV lower (about 14% of a typical barrier) in 24, and that much higher in 11. Only 10 of the lower ones were converged saddles that lead to the products, and those were at most 0.5 eV lower.", "As a test of the program alone, VASP made r²SCAN+rVV10 single points on the same structures for 1099 steps of smaller fragments without spin. Its barriers differed from our DFT code's by a mean 0.004 eV (0.6% of their mean size), and by at most 0.03."], "outcome": "The top is a saddle that was converged on DFT's forces, with a negative curvature along its mode. DFT relaxations from its two sides gave the structures before and after it. Those could stop at 0.05 eV/Å, so either may be a shelf and no true minimum.", "reaction_energy_eV": {"rev-vdW-DF2": 1.58, "r²SCAN+rVV10": 1.65, "optB88-vdW": 1.46, "RPBE": 1.28, "range": "0.37 eV, 25% of their mean size (0.19 eV without RPBE)", "signs": "agree"}, "in_rev-vdW-DF2": {"apart": {"ZrCl4*": "Zr to 4 Al and 1 Zr; Cl to 1 Al (×4)", "AlI3*": "Al to 4 Al and 1 Zr; I to 1 Al (×3)", "AlClI3*": "I to 1 Al (×3)", "ZrCl3*": "Zr to 4 Al and 1 Zr; Cl to 1 Al (×3)"}, "along_the_path": {"before": {"eV_against_the_top_on_the_structures_mesh": -1.01, "parting_Zr1–Cl5_Å": 2.54, "forming_Cl5–Al6_Å": 4.4, "bonded": "Zr to 5 Al; Cl to 1 Al (×4); Al to 1 Al; I to 2 Al; I to 1 Al"}, "top": {"eV_against_the_top_on_the_structures_mesh": 0.0, "parting_Zr1–Cl5_Å": 4.35, "forming_Cl5–Al6_Å": 2.86, "bonded": "Zr to 5 Al; Cl to 1 Al (×4); Al to 1 Al; I to 1 Al (×2)"}, "after": {"eV_against_the_top_on_the_structures_mesh": -0.53, "parting_Zr1–Cl5_Å": 4.5, "forming_Cl5–Al6_Å": 2.34, "bonded": "Zr to 5 Al; Cl to 1 Al (×4); Al to 2 Al; I to 1 Al; I to 2 Al and 1 Zr"}}, "at_the_top": {"bonds_to_the_slab_Å": {"Zr1–Al(s)": [2.81, 2.86, 2.94, 3.09, 3.18], "Cl2–Al(s)": [2.46], "Cl3–Al(s)": [2.44], "Cl4–Al(s)": [2.5], "Cl5–Al(s)": [2.26], "Al6–Al(s)": [2.72], "I7–Al(s)": [2.77], "I8–Al(s)": [2.68]}, "own_bonds_Å": {"Zr1–Cl2": 2.53, "Zr1–Cl3": 2.52, "Zr1–Cl4": 2.45, "Al6–I7": 2.8, "Al6–I8": 2.95, "Al6–I9": 2.54}, "bader_charge_e": -2.42, "bader_charges_e": {"Zr1": 1.47, "Cl2": -0.73, "Cl3": -0.76, "Cl4": -0.72, "Cl5": -0.84, "Al6": 1.18, "I7": -0.67, "I8": -0.69, "I9": -0.66}, "work_function_eV": {"clean": 4.21, "with_it": 5.17}, "largest_move_of_a_slab_atom_Å": 0.3, "wavenumbers_cm-1": "68i 24 27 30 43 48 56 60 61 70 76 79 82 91 98 107 116 129 134 138 164 205 245 263 280 320 332"}}, "notes": ["Past the top further bonds part, to give AlClI2* + ZrCl3* + I*, so the path doesn't end at the equation's products, and any backward rate follows only from detailed balance."], "run_times": ["a search for a fragment's poses with the learned potential PET-MAD (89 atoms): 1,298 s on 16 vCPUs (Intel Xeon).", "a search for a step's saddles with the learned potential PET-MAD (93 atoms): 1,650 s on 16 vCPUs (AMD EPYC).", "rev-vdW-DF2 search for a saddle and its ends in our DFT code, with the learned potential PET-MAD choosing the steps (93 atoms): 1,886 s on 16 vCPUs (Intel Xeon).", "rev-vdW-DF2 relaxation of a slab in our DFT code (84 atoms): 34 s on 16 vCPUs (Intel Xeon).", "rev-vdW-DF2 single point on a slab in our DFT code, with a search for lower electronic states, 3 runs (84 to 93 atoms): 20 to 343 s each on 16 vCPUs (AMD EPYC).", "r²SCAN+rVV10 single point on a slab in our DFT code, with a search for lower electronic states, 2 runs (84 to 93 atoms): 112 to 144 s each on 16 vCPUs (AMD EPYC).", "optB88-vdW single point on a slab in our DFT code, with a search for lower electronic states, 2 runs (84 to 93 atoms): 48 to 71 s each on 16 vCPUs (AMD EPYC).", "RPBE single point on a slab in our DFT code, with a search for lower electronic states, 2 runs (84 to 93 atoms): 30 to 34 s each on 16 vCPUs (AMD EPYC).", "searches for saddles and their ends with a learned potential, and not DFT (93 atoms): 26 s on one shared H100.", "rev-vdW-DF2 force constants of an adsorbate by finite differences in our DFT code, 2 runs (93 atoms): 306 to 397 s each on 16 vCPUs (AMD EPYC)."]}